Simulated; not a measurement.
{"what": "The passage of one Zr atom through monolayer 1T-HfS₂ with one S vacancy in the upper face.", "series": ["Metals through monolayer 1T-HfS₂ with one S vacancy in the upper face (the metal changes)", "Zr through openings in monolayer 1T-HfS₂ (the opening changes)", "Zr through sheets with one chalcogen vacancy in the upper face (the sheet changes)"], "method": "Plane-wave PAW DFT in our DFT code, with a smooth cutoff about 330 eV, Gaussian smearing of 0.01 eV, a dipole correction and a search for lower electronic states at each minimum and top. Structures, and every value that names no other method, are from r²SCAN+rVV10 on Γ alone, at its own lattice constant. The values of HSE06+rVV10, rev-vdW-DF2, RPBE are single points at those structures, and not their own minima or saddles. HSE06's rVV10 has our DFT code's own fitted damping. RPBE has no dispersion. Each value under energies includes the change that r²SCAN+rVV10 gave on a Γ-centred 3×3 k-mesh. The periodic cell is neutral, with one guest, and the sheet free-standing, with no substrate, metal film or field. Energies are static, with no zero-point or thermal terms, and with collinear spin and no spin–orbit coupling.", "search": "The learned potential PET-MAD-S 1.6 proposed the structures: it dropped the atom on up to ten spots of each face (or of one, where they're alike) and put it at 16 random places in the sheet, all within 2.7 Å of the defect's middle, and relaxed 13 ways through, of which 3 had their minima relaxed in DFT. The minima and tops given here were then relaxed in r²SCAN+rVV10, with every atom free and the cell fixed, the tops by a climbing elastic band. The atom was also dropped into the widest channel in r²SCAN+rVV10 itself. The path is the lowest over all those hops, which may be joined through copies by symmetry. Hops that looked far lower than the highest weren't climbed. No path was tried on which the atom stays behind in place of one of the sheet's, so a lower route may exist.", "lab_check": "The barriers are unchecked, as we found no measured one for a metal's passage through a known opening. Against related measurements, mostly on supported sheets or bulk crystals, r²SCAN+rVV10 missed two of our marks. Taking a top under the free atom's energy plus 0.3 eV as passable, it gave 4 of 5 reported outcomes (3 of them inferred with DFT's help), but not the only one that was blocked, Au at bilayer silica. For K on graphene it gave a binding 46% (0.46 eV) stronger, and a height just over 7% lower, than those on graphite, against marks of 25% and 7%. It met our marks on 6 bond lengths in graphene's holes (1.2% off on average; 4 are EXAFS fits of N-doped carbon powders) and on adatoms' sites and magnetism (5 of 6 right, but not Co's site).", "known_errors": "The search can miss a lower path or minimum. A second one, with other random starts and twice the effort, moved 5 of 58 random cases' barriers by over 0.1 eV: one down by 0.4 eV (53%), and four up by 8 to 14%. Another learned potential led DFT to a barrier over 0.1 eV lower in 2 of 27 (by 4 to 5%), and to such a deeper minimum in 1 of 28 (by 7% of its binding). Cells about twice as large moved 10 barriers by 0.05 eV on average (1.5% of their mean, but 45% of the smallest), and their binding energies by up to 7%, though the cases that depend most on the k-mesh weren't among them. In 4 cases VASP, on the same structures, differed by up to 0.02 eV in the barrier (at most 8%) and up to 0.13 eV in the binding energy (29% of that one).", "definitions": "A minimum counts if the guest has pulled none of the sheet's atoms from its place and lies within 3.5 Å of the defect's axis, or else only where no other was found. A landing is the lowest such one that an atom dropped from that side relaxed into, which can lie within the sheet, or at which the proposed paths stopped at over 1.9 Å from the middle on that side, if the way from there has the same top. A barrier is the path's top over that landing, so it leaves out the energy to get away again afterwards. The binding energy is the free atom's and the empty sheet's, less that of the deepest minimum that counts, which needn't lie on the path. A height is over the sheet's middle plane, as that lies about the atom. The solid metal is hcp Zr.", "doubts": ["Some of these results are doubtful; see the notes after them."], "empty_sheet": {"cell": "Hf16S31", "unstrained_lattice_constant_A": 3.633, "faces_are_alike": false, "widest_straight_channel_radius_to_the_nuclei_A": 2.03, "cell_moment_muB": {"r²SCAN+rVV10": 0.0, "HSE06+rVV10": 0.0, "rev-vdW-DF2": 0.0, "RPBE": 0.0}, "highest_filled_and_lowest_empty_level_from_the_upper_vacuum_eV": {"r²SCAN+rVV10": [-5.13, -4.97], "HSE06+rVV10": [-5.17, -4.81]}, "about": "This is the lowest form that was found from starts near the plain cut. One whose atoms have hopped to other sites could be lower.", "largest_move_as_the_opening_relaxed_A": 0.41}, "free_atom_moment_muB": {"r²SCAN+rVV10": 4.0, "HSE06+rVV10": 4.0, "rev-vdW-DF2": 2.0, "RPBE": 2.0}, "outcome": "On the way from below the atom meets a trap, out of which it has to climb about 2.6 eV in r²SCAN+rVV10, more than the barrier from that side.", "energies": {"barrier_from_above_eV": {"r²SCAN+rVV10": 2.48, "HSE06+rVV10": 2.61, "rev-vdW-DF2": 1.94, "RPBE": 1.89}, "barrier_from_below_eV": {"r²SCAN+rVV10": 2.84, "HSE06+rVV10": 3.1, "rev-vdW-DF2": 2.32, "RPBE": 2.26}, "binding_energy_eV": {"r²SCAN+rVV10": 5.32, "HSE06+rVV10": 5.78, "rev-vdW-DF2": 5.73, "RPBE": 5.0}, "top_over_the_free_atom_eV": {"r²SCAN+rVV10": -2.48, "HSE06+rVV10": -2.68, "rev-vdW-DF2": -3.41, "RPBE": -2.75}, "deepest_minimum_over_the_solid_metal_eV": {"r²SCAN+rVV10": 0.64}, "top_over_the_solid_metal_eV": {"r²SCAN+rVV10": 3.48}, "deepest_minimum_over_an_adatom_on_the_perfect_sheet_eV": {"r²SCAN+rVV10": -0.54, "HSE06+rVV10": -0.77, "rev-vdW-DF2": -0.34, "RPBE": -0.38}, "top_over_an_adatom_on_the_perfect_sheet_eV": {"r²SCAN+rVV10": 2.3, "HSE06+rVV10": 2.32, "rev-vdW-DF2": 1.98, "RPBE": 1.87}}, "agreement": {"barrier_from_above": "The 4 functionals span 0.72 eV (29% of r²SCAN+rVV10's value), and agree on the sign.", "binding_energy": "The 4 functionals span 0.78 eV (15% of r²SCAN+rVV10's value), and agree on the sign.", "top_over_the_free_atom": "The 4 functionals span 0.93 eV (38% of r²SCAN+rVV10's value), and agree on the sign."}, "rates": {"about": "log₁₀ of the passages a second of an atom at the upper landing, by Arrhenius's law with an assumed, and not calculated, attempt frequency of 10¹³ per second. It leaves out getting away on the far side, and the atom's leaving by easier ways.", "at_100_C": {"r²SCAN+rVV10": -20.5, "HSE06+rVV10": -22.3, "rev-vdW-DF2": -13.2, "RPBE": -12.5, "spread_in_decades": 9.7}, "at_400_C": {"r²SCAN+rVV10": -5.6, "HSE06+rVV10": -6.5, "rev-vdW-DF2": -1.5, "RPBE": -1.2, "spread_in_decades": 5.4}}, "landing_from_above": {"height_A": 2.3, "nearest_neighbours_A": {"S": [2.47, 2.47], "Hf": [2.98, 3.0, 3.46]}, "guest_hirshfeld_moment_muB": 0.0, "guest_bader_charge_e": 0.91, "largest_move_of_a_sheet_atom_A": 0.49, "cell_moment_muB": {"r²SCAN+rVV10": 0.0, "HSE06+rVV10": 0.0, "rev-vdW-DF2": 0.0, "RPBE": 0.0}, "highest_filled_and_lowest_empty_level_from_the_upper_vacuum_eV": {"r²SCAN+rVV10": [-4.91, -4.51], "HSE06+rVV10": [-5.02, -4.35]}}, "landing_from_below": {"height_A": -2.24, "nearest_neighbours_A": {"S": [2.43, 2.43, 2.43], "Hf": [3.06, 3.06, 3.06]}, "guest_hirshfeld_moment_muB": 0.0, "guest_bader_charge_e": 1.17, "largest_move_of_a_sheet_atom_A": 0.33, "cell_moment_muB": {"r²SCAN+rVV10": 0.0, "HSE06+rVV10": 0.0, "rev-vdW-DF2": 0.0, "RPBE": 0.0}, "highest_filled_and_lowest_empty_level_from_the_upper_vacuum_eV": {"r²SCAN+rVV10": [-5.64, -5.15], "HSE06+rVV10": [-5.78, -5.01]}}, "top_of_the_path": {"height_A": 0.11, "nearest_neighbours_A": {"S": [2.61, 2.61, 2.65, 2.77, 2.77, 2.83, 2.92], "Hf": [2.81, 2.92, 3.32, 3.44]}, "guest_hirshfeld_moment_muB": 0.0, "guest_bader_charge_e": 1.69, "sheet_bonds_opened": ["Hf–S from 2.51 to 4.87 Å", "Hf–S from 2.59 to 4.51 Å", "Hf–S from 2.55 to 4.98 Å", "Hf–S from 2.55 to 3.45 Å"], "sheet_bonds_made": ["Hf–S from 4.58 to 2.77 Å"], "largest_move_of_a_sheet_atom_A": 2.81, "cell_moment_muB": {"r²SCAN+rVV10": 0.0, "HSE06+rVV10": 0.0, "rev-vdW-DF2": 0.0, "RPBE": 0.0}, "about_the_moments": "On the finer k-mesh r²SCAN+rVV10 gives the cell 0.44 μB, so these moments, and the splitting of any levels, come partly from the coarser one.", "highest_filled_and_lowest_empty_level_from_the_upper_vacuum_eV": {"r²SCAN+rVV10": [-4.87, -4.67], "HSE06+rVV10": [-4.9, -4.53]}, "energy_of_bending_the_sheet_alone_eV": 5.54}, "lower_minimum_away_from_the_opening": {"under_the_deepest_that_counts_eV": 0.33, "height_A": -2.5, "from_the_axis_A": 3.64, "nearest_neighbours_A": {"S": [2.42, 2.43, 2.43], "Hf": [3.09, 3.14, 3.14]}, "sheet_bonds_opened": ["Hf–S from 2.59 to 4.50 Å"], "sheet_bonds_made": ["Hf–S from 4.58 to 2.56 Å"]}, "path": {"about": "From above to below, in r²SCAN+rVV10, without the finer mesh. Energies count from the landing from above, and the images' include the smearing's entropy.", "steps": [{"minimum_eV": 0.0, "height_A": 2.3, "nearest_neighbours_A": {"S": [2.47, 2.47], "Hf": [2.98, 3.0, 3.46]}}, {"hop": "climbed", "top_eV": 1.29, "images_height_A": [2.3, 2.35, 2.4, 2.53, 2.6, 2.62, 2.65, 2.67, 2.66], "images_eV": [0.0, 0.04, 0.16, 0.77, 1.29, 0.99, 0.72, 0.58, 0.56], "images_cell_moment_muB": [0.0, 0.0, 0.0, 2.0, 2.0, 2.0, 2.0, 2.0, 2.0]}, {"minimum_eV": 0.56, "height_A": 2.66, "nearest_neighbours_A": {"S": [2.44, 2.45, 2.45], "Hf": [2.75]}}, {"hop": "climbed", "top_eV": 1.82, "images_height_A": [2.66, 2.52, 2.39, 2.42, 2.43, 2.42, 2.38], "images_eV": [0.58, 0.9, 1.12, 1.82, 1.2, 0.57, 0.44], "images_cell_moment_muB": [0.0, 0.0, 0.0, 0.0, 0.0, 0.0, 2.0]}, {"minimum_eV": 0.44, "height_A": 2.38, "nearest_neighbours_A": {"S": [2.4, 2.51, 2.51], "Hf": [2.84, 3.22]}}, {"hop": "climbed", "top_eV": 1.2, "images_height_A": [2.38, 2.31, 2.22, 2.0, 1.58], "images_eV": [0.44, 0.7, 0.65, 1.2, 0.82], "images_cell_moment_muB": [2.0, 2.0, 0.0, 0.0, 0.0]}, {"minimum_eV": 0.82, "height_A": 1.58, "nearest_neighbours_A": {"S": [2.43, 2.47, 2.54, 2.69], "Hf": [2.81, 3.37, 3.48, 3.56]}}, {"hop": "climbed", "top_eV": 1.91, "images_height_A": [1.58, 1.55, 1.35, 1.06, 0.36, 0.11, 0.22], "images_eV": [0.82, 0.99, 1.5, 1.76, 1.72, 1.91, 1.53], "images_cell_moment_muB": [0, 0, 0, 0, 0, 0, 0]}, {"minimum_eV": 1.53, "height_A": 0.22, "nearest_neighbours_A": {"S": [2.59, 2.59, 2.65, 2.66, 2.67, 2.73], "Hf": [2.79, 2.81, 3.25, 3.44]}}, {"hop": "climbed", "top_eV": 1.83, "images_height_A": [0.22, -0.74, -1.13, -1.27, -1.49], "images_eV": [1.53, 1.83, 1.65, 1.34, 1.22], "images_cell_moment_muB": [0.0, 0.0, 0.0, 2.0, 2.0]}, {"minimum_eV": 1.22, "height_A": -1.49, "nearest_neighbours_A": {"S": [2.45, 2.49, 2.64, 2.67, 2.68], "Hf": [2.87, 2.96, 3.27, 3.6]}}, {"hop": "climbed", "top_eV": 1.37, "images_height_A": [-1.49, -1.88, -2.39, -2.44, -2.51, -2.48, -2.22, -2.19, -2.24], "images_eV": [1.22, 1.37, 0.53, 0.01, 0.16, -0.71, 1.3, 1.1, -0.5], "images_cell_moment_muB": [2.0, 2.0, 0.0, 0.0, 0.0, 0.0, 0.0, 0.0, 0.0], "its_dips_relaxed": [{"minimum_eV": -0.83, "height_A": -2.5, "nearest_neighbours_A": {"S": [2.42, 2.43, 2.43], "Hf": [3.09, 3.14, 3.14]}}, {"minimum_eV": -0.72, "height_A": -2.48, "nearest_neighbours_A": {"S": [2.42, 2.44, 2.44], "Hf": [3.04, 3.15, 3.17]}}]}, {"minimum_eV": -0.5, "height_A": -2.24, "nearest_neighbours_A": {"S": [2.43, 2.43, 2.43], "Hf": [3.06, 3.06, 3.06]}}], "crosses_this_far_from_the_axis_A": 3.1, "higher_paths_tops_eV": [2.11, 2.43]}, "structures": {"about": "Cartesian positions in Å, from r²SCAN+rVV10, of the guest and of 24 of the sheet's atoms about its way.", "cell": [[14.533, 0.0, 0.0], [-7.267, 12.586, 0.0], [0.0, 0.0, 17.0]], "empty": ["Hf -2.09 1.21 -0.27", "S -1.76 -1.01 -1.39", "Hf -3.67 4.26 0.06", "S -1.82 3.06 1.38", "S -3.79 2.19 -1.58", "Hf 0.00 -2.41 -0.27", "S 1.74 -3.10 1.38", "Hf 2.09 1.21 -0.27", "S 3.56 0.04 1.38", "S 1.76 -1.01 -1.39", "Hf 0.00 4.20 0.01", "S 1.82 3.06 1.38", "S 0.00 2.03 -1.39", "S 0.00 6.27 1.46", "S -1.83 5.25 -1.41", "Hf 3.64 -2.10 0.01", "Hf 3.67 4.26 0.06", "S 3.79 2.19 -1.58", "S 1.83 5.25 -1.41", "Hf -5.52 1.04 0.06", "S -3.56 0.04 1.38", "S -5.44 3.14 1.50", "Hf -3.64 -2.10 0.01", "S -1.74 -3.10 1.38"], "landing_from_above": ["Zr 0.00 1.45 2.03", "Hf -1.74 1.10 -0.37", "S -1.80 -1.10 -1.54", "Hf -3.62 4.17 0.04", "S -1.77 3.05 1.42", "S -3.73 2.19 -1.47", "Hf 0.00 -2.24 -0.20", "S 1.74 -3.05 1.42", "Hf 1.74 1.10 -0.38", "S 3.43 0.05 1.35", "S 1.80 -1.10 -1.55", "Hf 0.00 4.12 -0.17", "S 1.77 3.05 1.41", "S 0.00 2.20 -1.85", "S 0.00 6.19 1.43", "S -1.87 5.28 -1.43", "Hf 3.64 -2.08 0.00", "Hf 3.61 4.17 0.05", "S 3.73 2.19 -1.47", "S 1.87 5.28 -1.43", "Hf -5.42 1.07 0.07", "S -3.43 0.05 1.35", "S -5.41 3.13 1.55", "Hf -3.64 -2.07 0.00", "S -1.74 -3.05 1.42"], "landing_from_below": ["Zr 0.00 0.00 -2.37", "Hf -1.90 1.10 -0.23", "S -1.99 -1.15 -1.58", "Hf -3.61 4.22 0.04", "S -1.81 3.03 1.40", "S -3.68 2.13 -1.53", "Hf 0.00 -2.20 -0.24", "S 1.72 -3.09 1.40", "Hf 1.90 1.10 -0.23", "S 3.53 0.05 1.40", "S 1.99 -1.15 -1.58", "Hf 0.00 4.19 0.03", "S 1.81 3.03 1.40", "S 0.00 2.30 -1.57", "S 0.00 6.26 1.51", "S -1.83 5.28 -1.39", "Hf 3.63 -2.10 0.03", "Hf 3.61 4.22 0.04", "S 3.68 2.13 -1.53", "S 1.83 5.28 -1.39", "Hf -5.46 1.02 0.04", "S -3.53 0.05 1.40", "S -5.43 3.14 1.46", "Hf -3.63 -2.09 0.03", "S -1.72 -3.09 1.40"], "top_of_the_path": ["Zr -0.82 3.02 0.08", "Hf -2.42 1.10 1.59", "S -0.32 0.29 0.65", "Hf -3.88 4.21 0.54", "S -2.15 3.35 2.34", "S -3.25 1.88 -0.56", "Hf 0.19 -2.22 0.01", "S 1.91 -3.07 1.40", "Hf 1.96 1.13 -0.69", "S 3.47 0.04 1.00", "S 1.72 -1.19 -1.71", "Hf 0.22 4.86 -1.77", "S 1.69 3.10 0.81", "S 0.26 2.48 -2.24", "S 0.03 5.75 0.65", "S -2.22 4.90 -1.38", "Hf 3.66 -2.14 -0.31", "Hf 3.72 4.22 -0.28", "S 3.83 2.13 -1.88", "S 2.46 5.64 -2.10", "Hf -5.57 0.93 0.34", "S -4.21 -0.38 2.15", "S -5.72 3.08 1.79", "Hf -4.00 -2.31 0.50", "S -1.75 -2.97 1.41"]}, "notes_on_the_results": {"doubts": ["The finer k-mesh moved r²SCAN+rVV10's barrier from 1.91 to 2.48 eV, so it probably depends on the cell's size too."]}, "run_times": ["relaxation with r²SCAN+rVV10 in our DFT code (3 atoms): 8 s on 8 vCPUs (AMD EPYC).", "starting structures, relaxed by the learned potential PET-MAD-S 1.6 (47 atoms): 39 s on 4 vCPUs (AMD EPYC).", "r²SCAN+rVV10 relaxations in our DFT code, with searches for lower electronic states, 37 runs (47 to 48 atoms): 51 to 1,278 s each on 16 vCPUs (AMD EPYC, AMD EPYC 9755, Intel Xeon).", "a search for resting places and paths, by the learned potential PET-MAD-S 1.6 (48 atoms): 936 s on 8 vCPUs (AMD EPYC).", "r²SCAN+rVV10 climbing elastic band in our DFT code, with a search for lower electronic states at its top, 10 runs (48 atoms): 356 to 3,811 s each on 16 vCPUs (AMD EPYC, Intel Xeon).", "single points in our DFT code, with searches for lower electronic states, by r²SCAN+rVV10, rev-vdW-DF2, RPBE, 5 runs (1 to 48 atoms): 140 to 2,383 s each on 16 vCPUs (AMD EPYC, Intel Xeon).", "HSE06+rVV10 single point in our DFT code, started from r²SCAN+rVV10's, with searches for lower electronic states, 3 runs (48 atoms): 28 to 44 s each on one H100.", "single points in our DFT code, with searches for lower electronic states, by r²SCAN+rVV10 (47 atoms): 117 s on 16 vCPUs (AMD EPYC).", "HSE06+rVV10 single point in our DFT code, started from r²SCAN+rVV10's, with searches for lower electronic states, 2 runs (1 to 47 atoms): 24 to 26 s each on one H200.", "r²SCAN+rVV10 single points of the free atom in our DFT code, from 2 starts of its spin, with searches for lower electronic states (1 atoms): 160 s on 8 vCPUs (Intel Xeon).", "rev-vdW-DF2 single points of the free atom in our DFT code, from 2 starts of its spin, with searches for lower electronic states (1 atoms): 64 s on 8 vCPUs (AMD EPYC).", "RPBE single points of the free atom in our DFT code, from 2 starts of its spin, with searches for lower electronic states (1 atoms): 135 s on 8 vCPUs (Intel Xeon).", "HSE06+rVV10 single points of the free atom in our DFT code, from 2 starts of its spin, with searches for lower electronic states (1 atoms): 110 s on 8 vCPUs (AMD EPYC).", "r²SCAN+rVV10 relaxation of the solid metal in our DFT code (2 atoms): 32 s on 8 vCPUs (Intel Xeon)."]}